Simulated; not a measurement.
{"formula": "SrSnF6", "space_group": "Fm-3m", "property": "point defect", "of": {"defect": "Sn on Sr's site"}, "method": {"name": "r²SCAN supercell at one k-point, searched from several starting structures in PBEsol, corrected for its size, and set against HSE06's band edges", "program": "VASP 6.6.1, with our DFT code for the band edges and the permittivity, and pydefect 0.10.1 for the correction"}, "notes": ["Only the nearest neighbours are listed, so longer bonds may be left out.", "The remaining notes are on the crystal's structure and ground state.", "The gap of a halide in r²SCAN is typically 25 to 35% too narrow, by our tests."], "caution": "Some of these results are doubtful; see the notes after them.", "structure": {"cell": {"a": 8.756}, "sites": [["Sr", "4a", 0, 0, 0], ["Sn", "4b", 0.5, 0.5, 0.5], ["F", "24e", 0.275, 0, 0]], "relaxed_in": "r²SCAN", "starting_structure": "a calculated one, made by putting other elements into a structure from the Materials Project or the Crystallography Open Database and relaxing it with the learned potential PET-OMat"}, "values": {"stable_charges": null, "transition_levels": null, "formation_energy_with_fermi_level_at_valence_band_top_eV": null, "formation_energy_with_fermi_level_in_mid_gap_eV": null}, "ground_state": {"method": "r²SCAN", "program": "our DFT code", "energy_above_hull_meV_per_atom": 16, "magnetic_order": "none"}, "notes_on_the_results": {"notes": ["Charges from +2 to −2 were calculated, in a supercell of 48 atoms whose images lie 10.7 Å apart. There, at one mean-value k-point, away from Γ, VASP relaxed 16 defect structures with PBEsol, and then, with r²SCAN, the best at each charge that the defect held. A relaxation stops, often at its first step in the second functional, once it is predicted to gain under 4 meV more in the first or 8 meV in the second, and that gain is counted. One that runs out of steps may have up to 50 meV left. The size correction (after Kumagai and Oba) uses a static permittivity of 4.3.", "The band edges are HSE06's, by our DFT code, 8.1 eV apart. Aligned by the mean electrostatic potential, HSE06's valence-band top lies 1.13 eV below r²SCAN's, and its conduction-band bottom 0.24 eV above r²SCAN's, whose gap is 6.72 eV with the supercell's settings. These values leave out spin–orbit coupling, which hardly changes the ground state's gap. Unless it is said below, a deep level stays put while those edges move, so its depth changes by that edge's shift.", "The defect's levels aren't settled, since at a charge of −2 the whole cell rearranged. Started from the same rearrangement, the perfect supercell gains nothing that matters in PBEsol, so the rearrangement is the defect's own, and reaches too far for this cell.", "The study goes on without counting those runs of the defect, so none of the numbers below is settled. That leaves no calculated state at a charge of −2, though one there may be stable. It may lie far lower, so any formation energy below may be far too high, and any charge beyond those that were calculated is a guess. As the Fermi level rises through the gap, the defect's charge goes from +2 to 0. (+2/0) lies 4.13 eV above the valence-band top and 3.96 eV below the conduction-band bottom. It takes more than one electron at once (negative U), and there the charge +1 lies 0.39 eV higher.", "At a charge of +2, it has 6 F at 2.00 Å, where Sr had 6 F at 2.41 Å. At a charge of 0, it has 6 F at 2.38 Å, where Sr had 6 F at 2.41 Å.", "Formation energy, not settled: 0.10 eV with the Fermi level in mid-gap (−7.99 eV at the valence-band top and 0.27 eV at the conduction-band bottom), under the conditions of growth that favour the defect most, with chemical potentials, counted from the elements at 0 K, of −1.58 eV for Sn and −7.30 eV for Sr, in equilibrium with solid SnF₃ (structure by analogy). Under the conditions that favour it least, it costs 4.57 eV more. Where the energy is below zero, the defect would form until it had moved the Fermi level.", "At a charge of +1 the defect can capture an electron from the conduction-band bottom, which frees 4.35 eV. Its luminescence isn't settled, since its levels aren't, so these numbers are only for information. The atoms then move, by 5.2 amu^½ Å in mass-weighted distance, and give 1.92 eV to phonons, so the emission peaks at 2.44 eV. Of that relaxation, 0.55 eV is the correction for the cell's size, mostly for the ions' polarisation beyond it. The motion and its forces are only those within the cell. By the forces that set off that motion, the phonons' mean energy is 47 meV, and so the Huang–Rhys factor is 40. That makes the band 0.71 eV wide at half its height in the cold, and 0.83 eV at 300 K. The two states' parabolas cross 0.78 eV up, which is the classical barrier to capture without light. Any error in HSE06's gap passes into these energies. This capture is at the level (+1/0), 3.74 eV above the valence-band top and 4.35 eV below the conduction-band bottom. That isn't among the levels above, since the state at a charge of +1 misses being stable by 0.39 eV where it comes nearest. In that state, with one unpaired electron and 51% of the atoms' spin on one Sn, it has 6 F at 2.17 Å, where Sr had 6 F at 2.41 Å.", "At a charge of −2 at least one starting structure didn't settle, or rearranged the whole cell, and is left out.", "These further numbers aren't settled. A state at a charge of −2 isn't counted, since the whole cell rearranged. If it is counted, then by r²SCAN's own states, at +2, +1, 0, −1 and −2, (0/−2) lies 0.76 eV below the conduction-band bottom.", "The remaining notes are on the crystal's structure and ground state.", "The crystal lies 16 meV per atom above another structure of this formula, one from our own calculations in space group P4_2/m."], "on_the_method": {"known_error": "This sort of defect wasn't checked systematically, but donors' levels deeper than 0.1 eV were 0.4 eV from measured ones on average, and anion vacancies' 0.6 eV; formation energies were 0.5 eV off for Schottky and Frenkel pairs, nearly all in halides, and a like calculation of neutral oxygen vacancies was 0.8 eV off."}}, "run_times": {"this_property": ["Our DFT code, HSE06 single point (8 atoms, 3×3×3 k-mesh): 7 s on 16 vCPUs (AMD EPYC).", "Our DFT code, r²SCAN single point with band energies (8 atoms, 5×5×5 k-mesh, bands at 4 k-points): 7 s on 4 vCPUs (AMD EPYC).", "Our DFT code, r²SCAN DFPT Γ-point phonons, permittivity and Born charges with their ground state (8 atoms, 4×4×4 k-mesh, further k-points of its own for the field's response): 36 s on 4 vCPUs (AMD EPYC).", "pydefect, finite-size charge corrections, 17 runs: 1 to 3 s each on 4 vCPUs (AMD EPYC), summing to 34 s.", "Its runs, timed or not, include those on the perfect crystal, and any on an element, but not those behind its hull of competing phases."]}}